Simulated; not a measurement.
{"series": "recombinative desorption, as the face changes (reaction: C₂H₅* + H* → C₂H₆(g); crystal: InN; cover of the other sites: H)", "what_changes": "the face", "about": "These values are gathered from the members' own records, and the series may have further members that aren't given here. A pair of members is compared in the methods that have both. The methods disagree on it if two put it in opposite orders, each by more than any stated margin, and it's otherwise too close to tell if one is within that margin. Signs are counted likewise. A percentage is null where the mean size is within the margin. Agreement between methods doesn't show that they're right.", "quantities": [{"quantity": "the barrier from the lowest earlier minimum on the surface to the saddle, in eV", "methods_and_checks": ["Plane-wave PAW DFT on slabs in the DFT code, with no zero-point terms. A learned potential proposed the structures, r²SCAN+rVV10 converged them, and any other method is a single point on those. This sort of step missed our check against measurements. Against 6 measured barriers to the desorption of H₂ from Si, Ge and diamond, and of HCl and HBr from Ge, with zero-point terms added and the lowest of our mechanisms for each, r²SCAN+rVV10 was off by 0.33 eV on average (15% of their mean size), and too high in 4. On the same structures the error was 0.34 eV (15%) in HSE06-D3(BJ), 0.43 eV (19%) in rev-vdW-DF2, 0.49 eV (21%) in RPBE. Of 8 differences over 0.3 eV between those cases, r²SCAN+rVV10 had the right sign in 8, and was off by 0.63 eV (39%) on average. Most of the references rest on desorption peaks with an assumed prefactor, and are uncertain by about 15%. The largest misses, on diamond, are each for one mechanism. RPBE has no dispersion term, so can put a state that dispersion binds, as it does a large adsorbed molecule, far too high. The methods' agreement is therefore also counted without it."], "members": [{"member": "(000-1), at two neighbouring top atoms (N–C₂H₅ and N–H), with one top atom in four uncovered", "note": "Its own record lists a doubt.", "r²SCAN+rVV10": 3.76, "HSE06-D3(BJ)": 4.04, "rev-vdW-DF2": 3.81, "RPBE": 3.5}, {"member": "(0001), at two neighbouring top atoms (In–C₂H₅ and In–H), with one top atom in four uncovered", "note": "Its own record lists a doubt. One of its states has partly filled levels, and so no true spin state.", "r²SCAN+rVV10": 1.74, "HSE06-D3(BJ)": 1.87, "rev-vdW-DF2": 1.58, "RPBE": 1.63}, {"member": "(0001)-2×2 with N adatoms, at an adatom and the nearest rest atom (N–C₂H₅ and In–H)", "note": "Its own record lists a doubt.", "r²SCAN+rVV10": 3.83, "HSE06-D3(BJ)": 4.19, "rev-vdW-DF2": 3.62, "RPBE": 3.62}], "agreement": {"margin": 0.03, "all methods but RPBE": {"on_each_member's_sign": {"agree": 3, "disagree": 0}, "on_each_pair's_order": {"agree": 2, "disagree": 1}}, "all methods": {"on_each_member's_sign": {"agree": 3, "disagree": 0}, "on_each_pair's_order": {"agree": 2, "disagree": 1}}, "HSE06-D3(BJ) against r²SCAN+rVV10": {"on_each_member's_sign": {"agree": 3, "disagree": 0}, "on_each_pair's_order": {"agree": 3, "disagree": 0}, "mean_difference": 0.257, "mean_absolute_difference_as_percent_of_the_mean_size": 8.3, "mean_absolute_difference_in_changes_between_members_as_percent_of_their_mean_size": 11.0}, "rev-vdW-DF2 against r²SCAN+rVV10": {"on_each_member's_sign": {"agree": 3, "disagree": 0}, "on_each_pair's_order": {"agree": 2, "disagree": 1}, "mean_difference": -0.107, "mean_absolute_difference_as_percent_of_the_mean_size": 4.5, "mean_absolute_difference_in_changes_between_members_as_percent_of_their_mean_size": 12.4}, "RPBE against r²SCAN+rVV10": {"on_each_member's_sign": {"agree": 3, "disagree": 0}, "on_each_pair's_order": {"agree": 3, "disagree": 0}, "mean_difference": -0.193, "mean_absolute_difference_as_percent_of_the_mean_size": 6.2, "mean_absolute_difference_in_changes_between_members_as_percent_of_their_mean_size": 7.2}}}, {"quantity": "the largest rise on the whole way from the reactants to the products, any desorption included, in eV", "methods_and_checks": ["Plane-wave PAW DFT on slabs in the DFT code, with no zero-point terms. A learned potential proposed the structures, r²SCAN+rVV10 converged them, and any other method is a single point on those. This sort of step missed our check against measurements. Against 6 measured barriers to the desorption of H₂ from Si, Ge and diamond, and of HCl and HBr from Ge, with zero-point terms added and the lowest of our mechanisms for each, r²SCAN+rVV10 was off by 0.33 eV on average (15% of their mean size), and too high in 4. On the same structures the error was 0.34 eV (15%) in HSE06-D3(BJ), 0.43 eV (19%) in rev-vdW-DF2, 0.49 eV (21%) in RPBE. Of 8 differences over 0.3 eV between those cases, r²SCAN+rVV10 had the right sign in 8, and was off by 0.63 eV (39%) on average. Most of the references rest on desorption peaks with an assumed prefactor, and are uncertain by about 15%. The largest misses, on diamond, are each for one mechanism. RPBE has no dispersion term, so can put a state that dispersion binds, as it does a large adsorbed molecule, far too high. The methods' agreement is therefore also counted without it."], "members": [{"member": "(000-1), at two neighbouring top atoms (N–C₂H₅ and N–H), with one top atom in four uncovered", "note": "Its own record lists a doubt.", "r²SCAN+rVV10": 3.78, "HSE06-D3(BJ)": 4.09, "rev-vdW-DF2": 3.85, "RPBE": 3.5}, {"member": "(0001), at two neighbouring top atoms (In–C₂H₅ and In–H), with one top atom in four uncovered", "note": "Its own record lists a doubt. One of its states has partly filled levels, and so no true spin state.", "r²SCAN+rVV10": 1.74, "HSE06-D3(BJ)": 1.87, "rev-vdW-DF2": 1.58, "RPBE": 1.63}, {"member": "(0001)-2×2 with N adatoms, at an adatom and the nearest rest atom (N–C₂H₅ and In–H)", "note": "Its own record lists a doubt.", "r²SCAN+rVV10": 3.83, "HSE06-D3(BJ)": 4.19, "rev-vdW-DF2": 3.62, "RPBE": 3.62}], "agreement": {"margin": 0.03, "all methods but RPBE": {"on_each_member's_sign": {"agree": 3, "disagree": 0}, "on_each_pair's_order": {"agree": 2, "disagree": 1}}, "all methods": {"on_each_member's_sign": {"agree": 3, "disagree": 0}, "on_each_pair's_order": {"agree": 2, "disagree": 1}}, "HSE06-D3(BJ) against r²SCAN+rVV10": {"on_each_member's_sign": {"agree": 3, "disagree": 0}, "on_each_pair's_order": {"agree": 3, "disagree": 0}, "mean_difference": 0.267, "mean_absolute_difference_as_percent_of_the_mean_size": 8.6, "mean_absolute_difference_in_changes_between_members_as_percent_of_their_mean_size": 11.0}, "rev-vdW-DF2 against r²SCAN+rVV10": {"on_each_member's_sign": {"agree": 3, "disagree": 0}, "on_each_pair's_order": {"agree": 2, "disagree": 1}, "mean_difference": -0.1, "mean_absolute_difference_as_percent_of_the_mean_size": 4.7, "mean_absolute_difference_in_changes_between_members_as_percent_of_their_mean_size": 13.4}, "RPBE against r²SCAN+rVV10": {"on_each_member's_sign": {"agree": 3, "disagree": 0}, "on_each_pair's_order": {"agree": 3, "disagree": 0}, "mean_difference": -0.2, "mean_absolute_difference_as_percent_of_the_mean_size": 6.4, "mean_absolute_difference_in_changes_between_members_as_percent_of_their_mean_size": 8.1}}}, {"quantity": "the reaction energy, in eV", "methods_and_checks": ["Plane-wave PAW DFT on slabs in the DFT code, with no zero-point terms. A learned potential proposed the structures, r²SCAN+rVV10 converged them, and any other method is a single point on those. This sort of step missed our check against measurements. Against 6 measured barriers to the desorption of H₂ from Si, Ge and diamond, and of HCl and HBr from Ge, with zero-point terms added and the lowest of our mechanisms for each, r²SCAN+rVV10 was off by 0.33 eV on average (15% of their mean size), and too high in 4. On the same structures the error was 0.34 eV (15%) in HSE06-D3(BJ), 0.43 eV (19%) in rev-vdW-DF2, 0.49 eV (21%) in RPBE. Of 8 differences over 0.3 eV between those cases, r²SCAN+rVV10 had the right sign in 8, and was off by 0.63 eV (39%) on average. Most of the references rest on desorption peaks with an assumed prefactor, and are uncertain by about 15%. The largest misses, on diamond, are each for one mechanism. RPBE has no dispersion term, so can put a state that dispersion binds, as it does a large adsorbed molecule, far too high. The methods' agreement is therefore also counted without it."], "members": [{"member": "(000-1), at two neighbouring top atoms (N–C₂H₅ and N–H), with one top atom in four uncovered", "note": "Its own record lists a doubt.", "r²SCAN+rVV10": 3.78, "HSE06-D3(BJ)": 4.09, "rev-vdW-DF2": 3.85, "RPBE": 3.06}, {"member": "(0001), at two neighbouring top atoms (In–C₂H₅ and In–H), with one top atom in four uncovered", "note": "Its own record lists a doubt. One of its states has partly filled levels, and so no true spin state.", "r²SCAN+rVV10": 0.54, "HSE06-D3(BJ)": 0.72, "rev-vdW-DF2": 0.25, "RPBE": -0.31}, {"member": "(0001)-2×2 with N adatoms, at an adatom and the nearest rest atom (N–C₂H₅ and In–H)", "note": "Its own record lists a doubt.", "r²SCAN+rVV10": 1.8, "HSE06-D3(BJ)": 2.01, "rev-vdW-DF2": 1.6, "RPBE": 1.0}], "agreement": {"margin": 0.03, "all methods but RPBE": {"on_each_member's_sign": {"agree": 3, "disagree": 0}, "on_each_pair's_order": {"agree": 3, "disagree": 0}}, "all methods": {"on_each_member's_sign": {"agree": 2, "disagree": 1}, "on_each_pair's_order": {"agree": 3, "disagree": 0}}, "HSE06-D3(BJ) against r²SCAN+rVV10": {"on_each_member's_sign": {"agree": 3, "disagree": 0}, "on_each_pair's_order": {"agree": 3, "disagree": 0}, "mean_difference": 0.233, "mean_absolute_difference_as_percent_of_the_mean_size": 11.4, "mean_absolute_difference_in_changes_between_members_as_percent_of_their_mean_size": 4.0}, "rev-vdW-DF2 against r²SCAN+rVV10": {"on_each_member's_sign": {"agree": 3, "disagree": 0}, "on_each_pair's_order": {"agree": 3, "disagree": 0}, "mean_difference": -0.14, "mean_absolute_difference_as_percent_of_the_mean_size": 9.2, "mean_absolute_difference_in_changes_between_members_as_percent_of_their_mean_size": 11.1}, "RPBE against r²SCAN+rVV10": {"on_each_member's_sign": {"agree": 2, "disagree": 1}, "on_each_pair's_order": {"agree": 3, "disagree": 0}, "mean_difference": -0.79, "mean_absolute_difference_as_percent_of_the_mean_size": 38.7, "mean_absolute_difference_in_changes_between_members_as_percent_of_their_mean_size": 4.0}}}]}